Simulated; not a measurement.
{"formula": "Ag3CuS2", "space_group": "I4_1/amd", "property": "spin–orbit splittings at the band edges", "method": {"name": "r²SCAN with spin–orbit coupling", "program": "dft", "known_error": "In our tests on 11 semiconductors with no atom heavier than tellurium, r²SCAN's split-off energies were typically 5% under the measured ones (in Carrier and Wei, arXiv:cond-mat/0403409), while its gaps are usually too narrow, and its spin splittings have had only one test against measurement (Sakano et al., arXiv:1205.3005)."}, "notes": ["The bands, and so the gap, were made self-consistent with spin–orbit coupling, with no atom moved.", "The crystal has an inversion, which with time reversal keeps every level twofold, so no band's spins are split.", "The remaining notes are on the crystal's structure and ground state.", "A real form can lie above another if it is made at high pressure or temperature. DFT can also misrank two forms, as r²SCAN puts rutile above anatase, and hcp Co above bcc.", "r²SCAN puts Cu's and Ag's filled d levels too high, so such a compound's gap is typically 0.6 to 1.1 eV too narrow, and can close."], "caution": "The crystal's structure or ground state is in some doubt; see the notes after the results.", "values": {"r²SCAN_gap_without_the_coupling_eV": 0.47, "r²SCAN_gap_with_the_coupling_eV": 0.46, "valence_top_at": "Γ", "conduction_bottom_at": "Γ", "valence_spin_splitting_meV": 0, "valence_spin_splitting_coefficient_α_eV_Å": 0, "conduction_spin_splitting_meV": 0, "conduction_spin_splitting_coefficient_α_eV_Å": 0}, "measured": ["Measured: band gap 1.05 eV (room-temperature tetragonal, powder, 300 K, diffuse reflectance).", "Measured: optical gap 1.05 eV (at room temperature, by diffuse reflectance, on a powder).", "Measured: optical gap 1.05 eV (jalpaite, I41/amd, optical reflectance)."], "structure": {"origin_choice": 2, "cell": {"a": 8.537, "c": 12.064}, "sites": [["Ag", "8c", 0, 0, 0], ["Ag", "16g", 0.3153, 0.5653, 0.875], ["Cu", "8e", 0, 0.25, 0.2245], ["S", "16h", 0, -0.0023, 0.2131]], "relaxed_in": "r²SCAN", "starting_structure": "a measured one from the Crystallography Open Database"}, "ground_state": {"method": "r²SCAN", "program": "dft", "energy_above_hull_meV_per_atom": 31, "magnetic_order": "none"}, "notes_on_the_results": {"notes": ["Without the coupling, neither edge is a threefold level that lies clear of the other bands, so no split-off energy is given.", "The remaining notes are on the crystal's structure and ground state.", "Another structure of this formula, one from the Materials Project in space group I4_1/a, lies 19 meV per atom below the crystal."]}, "run_times": {"this_property": ["r²SCAN+SOC single point with band energies (24 atoms, 75 k-points, with a search for the band edges over many further k-points): 51 s on 16 vCPUs (AMD EPYC)."]}}